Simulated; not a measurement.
{"material": "amorphous SiO₂/largely crystalline HfO₂ with an oxide layer of 75% Lu and 25% Ti", "family": "dipole layers between amorphous silica and largely crystalline hafnia", "design": {"dopant": "Lu", "codopant": "Ti", "share": 25}, "added_cations_1e14_per_cm2": {"Lu": 5.44, "Ti": 1.81}, "method": "Learned potentials made this structure. NEP89 quenched the two films, and PET-MAD relaxed them, and then, with every mass set to 25 u, melted the middle of the stack at 5000 K, held it at 3200 K for 4.5 ps, cooled it to 1400 K in 9 ps and then to 100 K, and relaxed it. r²SCAN at 500 eV (PAW, Γ point, dipole correction) then relaxed it for up to 12 steps, towards 0.12 eV/Å. Atoms tagged 0 stayed where the potentials put them, and those tagged 2 moved as one body. The undoped stacks' and crystalline oxides' values were calculated beforehand in the DFT code, with the same PAW files. A threshold shift is the vacuum step of a blank, which is the same stack with a layer of HfO₂, less this stack's.", "check_against_measurements": "This method missed its check: for six elements, differences between mean shifts were 0.32 V off, where 0.25 was allowed and predicting no change gives 0.44. That supports a large change's direction, and not its size. The other quantities are unchecked. No measured shift was compared for Lu. Measured with Ti alone, in other stacks: about +0.25 V for 1 nm of its oxide (Maeng et al., Applied Physics Letters 96, 082905, 2010).", "limits": "There is no silicon channel, gate metal or fixed charge, and the layer was put at the interface by hand. The potentials have no explicit long-range electrostatics. PET-MAD's energies favour large dipoles more than r²SCAN's do, so it probably exaggerates differences between layers. The slab's free faces can set its gap. The melt's height is fixed by an assumed volume for each oxide, which the added thickness mostly repeats.", "note": "This is one small glass. Its step scatters from glass to glass by 0.6 to 1.2 V, depending on the layer, so only the mean of many is a prediction. A state's shares are as the DFT code divides it among the atoms, and another division would give other shares.", "zero_of_the_shifts": "The blank only adds HfO₂ to HfO₂, which should shift nothing, yet its vacuum step lies 0.26 ± 0.05 V from that of the stack with no layer, for an unknown cause. So the zero of these shifts is unsure by about that much, and those from the blank were mostly more negative than the measured ones. This layer's mean shift is negative from the blank and positive from the stack with no layer, so the calculation doesn't show which way it moves a threshold.", "threshold_shift_of_all_cells_V": {"mean": -0.221, "standard_error": 0.071, "cells": 128, "mean_from_the_stack_with_no_layer": 0.044}, "r2SCAN": {"vacuum_step_hafnia_less_silica_eV": -1.016, "slab_gap_eV": 3.597, "highest_filled_state_shares": {"O": 0.92, "Si": 0.0, "Hf": 0.03, "Lu": 0.04, "Ti": 0.01}, "lowest_empty_state_shares": {"O": 0.23, "Si": 0.0, "Hf": 0.04, "Lu": 0.01, "Ti": 0.71}, "threshold_shift_V": -0.274, "largest_force_left_eV_per_angstrom": 0.276, "dopants": {"Lu": {"effective_coordination_number": 5.55, "oxygen_bond_angstrom": 2.235, "share_of_its_oxygens_on_Si": 0.24, "share_of_its_oxygens_on_Hf": 0.68}, "Ti": {"effective_coordination_number": 3.94, "oxygen_bond_angstrom": 1.843, "share_of_its_oxygens_on_Si": 0.12, "share_of_its_oxygens_on_Hf": 0.62}}, "Si_O_Si_bridges": 45, "oxygens_on_one_Si": 6, "O_O_bonds": 0}, "structure_from_the_learned_potentials": {"cell_angstrom": [10.5, 10.5, 29.0], "elements": "O O O Si O Si Si Si Si O O O Si O O Si O O Si O Si O O Si O Si O Si O Si O O O O O Si O O Si O Si O O O O O O Si O O O O O O O Si O Si Si Si Si O Si O O O O O Si O O O O Hf O Hf Hf O O O O O O O O O Hf Hf O O O Hf O Hf O O O O Hf O Hf O O O Hf O Hf Hf O O O O Hf Hf Hf O Hf Hf O Hf O O O Hf Hf Hf O O O Hf O Hf O O O O O O O O Hf O O O O Lu O Ti Lu O Lu O O Lu O O O Lu Ti Lu O O O O O", "tags": "101001111001011111000011000010001111110101010010000100011110101101010100221221221222211121211122222122112111212212211112111122121221112121111222111111111111111111111", "positions_angstrom": [[3.001, 5.318, 10.14], [8.64, 5.703, 7.553], [2.319, 9.805, 9.065], [5.654, 4.928, 6.743], [6.681, 10.021, 8.852], [5.999, 0.949, 9.132], [10.397, 3.426, 11.604], [1.019, 7.418, 11.92], [1.732, 4.884, 9.275], [6.353, 4.644, 8.189], [8.553, 8.902, 7.434], [9.488, 2.293, 10.874], [1.719, 0.686, 8.534], [6.974, 3.711, 12.014], [7.563, 6.382, 11.89], [8.804, 10.362, 12.92], [4.605, 0.726, 9.938], [10.13, 0.045, 11.94], [2.967, 1.622, 5.964], [2.766, 3.223, 5.653], [8.082, 9.222, 8.932], [2.188, 3.916, 8.022], [8.118, 7.983, 9.959], [10.047, 0.801, 10.491], [8.873, 7.211, 5.405], [7.969, 4.474, 8.399], [9.904, 9.843, 5.393], [2.728, 4.519, 6.607], [3.143, 7.465, 15.709], [0.227, 0.651, 5.934], [0.451, 7.987, 6.775], [4.494, 1.259, 5.471], [9.415, 4.55, 12.22], [9.125, 10.369, 9.552], [8.28, 4.674, 9.939], [2.581, 8.281, 9.464], [0.994, 1.237, 9.874], [4.398, 7.817, 13.132], [8.563, 2.838, 6.012], [1.901, 8.613, 12.629], [8.208, 5.837, 5.982], [6.929, 1.816, 10.155], [2.876, 1.287, 7.559], [3.047, 2.213, 11.574], [8.455, 3.114, 7.625], [5.592, 3.574, 5.877], [9.908, 7.552, 12.02], [9.53, 8.482, 6.221], [0.432, 0.506, 7.55], [6.58, 5.996, 5.934], [1.726, 0.815, 5.272], [1.328, 7.69, 10.333], [4.114, 5.325, 6.868], [0.811, 6.047, 8.561], [7.326, 1.817, 5.596], [8.375, 7.766, 11.563], [3.677, 10.374, 12.392], [4.196, 1.137, 11.443], [3.476, 8.736, 12.19], [1.43, 6.865, 7.309], [6.921, 2.099, 11.777], [1.761, 5.754, 6.158], [7.998, 4.863, 11.525], [0.842, 4.101, 10.436], [8.563, 4.352, 5.326], [4.153, 10.025, 17.27], [5.712, 1.647, 7.71], [3.755, 8.338, 10.618], [5.797, 2.002, 6.139], [7.9, 9.094, 12.365], [2.737, 7.598, 7.939], [9.898, 2.016, 5.63], [8.201, 3.062, 21.914], [9.674, 10.061, 23.299], [4.344, 8.413, 19.523], [9.676, 3.061, 23.299], [1.837, 8.311, 22.196], [1.612, 8.363, 19.878], [0.47, 4.809, 23.666], [2.95, 6.561, 21.911], [7.034, 3.09, 17.991], [5.671, 6.563, 21.717], [8.529, 1.312, 23.727], [3.278, 4.811, 23.725], [8.199, 6.564, 21.915], [4.266, 3.409, 17.7], [5.617, 3.158, 19.489], [10.417, 10.303, 16.061], [0.47, 8.312, 23.67], [3.698, 1.802, 15.708], [5.67, 10.061, 21.718], [5.366, 10.097, 19.678], [1.121, 1.315, 15.387], [0.366, 6.757, 19.613], [0.424, 3.06, 21.711], [5.718, 1.311, 23.674], [2.952, 3.061, 21.911], [8.53, 8.313, 23.728], [4.424, 3.06, 23.301], [1.522, 10.388, 17.833], [7.088, 1.312, 22.203], [3.277, 1.312, 23.724], [4.057, 6.384, 18.029], [9.819, 5.079, 15.956], [7.089, 4.812, 22.201], [0.578, 8.448, 16.006], [5.449, 6.517, 19.528], [0.28, 10.129, 19.528], [0.421, 10.06, 21.712], [6.792, 4.83, 20.022], [0.422, 6.562, 21.712], [8.531, 4.814, 23.726], [8.147, 8.21, 18.626], [7.086, 8.313, 22.204], [1.839, 4.81, 22.196], [1.544, 1.216, 20.138], [2.837, 4.834, 18.401], [3.073, 1.342, 17.58], [1.39, 4.832, 20.004], [4.421, 10.061, 23.302], [1.483, 6.464, 17.925], [6.722, 0.964, 16.228], [1.699, 2.86, 18.075], [4.068, 3.886, 15.615], [1.838, 1.312, 22.195], [9.675, 6.562, 23.299], [6.727, 9.83, 18.123], [5.719, 4.811, 23.671], [9.529, 1.289, 19.484], [4.422, 6.56, 23.301], [5.674, 3.06, 21.717], [7.948, 1.273, 17.974], [6.825, 8.294, 20.142], [4.246, 4.719, 19.892], [3.277, 8.311, 23.723], [4.312, 1.292, 19.227], [0.47, 1.312, 23.667], [6.779, 1.313, 19.99], [3.383, 3.588, 13.813], [9.605, 8.441, 20.007], [0.355, 2.849, 19.653], [2.949, 10.062, 21.912], [8.198, 10.062, 21.915], [5.718, 8.311, 23.676], [0.897, 2.995, 12.788], [2.861, 8.248, 17.849], [5.465, 1.654, 12.297], [4.696, 7.246, 14.876], [8.2, 4.983, 17.542], [9.742, 3.787, 18.342], [0.263, 3.223, 16.39], [9.28, 10.16, 14.425], [9.378, 1.64, 16.669], [1.008, 6.46, 15.677], [1.485, 6.088, 12.716], [7.918, 1.211, 12.689], [9.29, 9.786, 17.818], [2.604, 4.397, 11.998], [5.809, 10.008, 16.451], [2.418, 1.689, 13.74], [5.17, 5.494, 15.134], [2.318, 4.616, 16.214], [6.818, 6.72, 18.021], [9.316, 6.56, 18.403], [5.939, 8.498, 15.471]]}, "structure_after_r2SCAN": {"cell_angstrom": [10.5, 10.5, 29.0], "elements": "O O O Si O Si Si Si Si O O O Si O O Si O O Si O Si O O Si O Si O Si O Si O O O O O Si O O Si O Si O O O O O O Si O O O O O O O Si O Si Si Si Si O Si O O O O O Si O O O O Hf O Hf Hf O O O O O O O O O Hf Hf O O O Hf O Hf O O O O Hf O Hf O O O Hf O Hf Hf O O O O Hf Hf Hf O Hf Hf O Hf O O O Hf Hf Hf O O O Hf O Hf O O O O O O O O Hf O O O O Lu O Ti Lu O Lu O O Lu O O O Lu Ti Lu O O O O O", "tags": "101001111001011111000011000010001111110101010010000100011110101101010100221221221222211121211122222122112111212212211112111122121221112121111222111111111111111111111", "positions_angstrom": [[3.015, 5.377, 10.092], [8.64, 5.703, 7.553], [2.293, 9.802, 9.05], [5.654, 4.928, 6.743], [6.681, 10.021, 8.852], [6.008, 0.952, 9.118], [10.434, 3.461, 11.606], [1.015, 7.486, 11.887], [1.742, 4.897, 9.258], [6.353, 4.644, 8.189], [8.553, 8.902, 7.434], [9.529, 2.328, 10.874], [1.719, 0.686, 8.534], [6.968, 3.745, 12.002], [7.579, 6.395, 11.889], [8.756, 10.387, 12.831], [4.599, 0.726, 9.892], [10.104, 0.044, 11.886], [2.967, 1.622, 5.964], [2.766, 3.223, 5.653], [8.082, 9.222, 8.932], [2.188, 3.916, 8.022], [8.144, 7.97, 9.933], [10.042, 0.828, 10.46], [8.873, 7.211, 5.405], [7.969, 4.474, 8.399], [9.904, 9.843, 5.393], [2.728, 4.519, 6.607], [3.101, 7.84, 15.387], [0.227, 0.651, 5.934], [0.451, 7.987, 6.775], [4.494, 1.259, 5.471], [9.424, 4.562, 12.223], [9.11, 10.4, 9.524], [8.295, 4.68, 9.936], [2.582, 8.287, 9.439], [1.001, 1.253, 9.864], [4.486, 7.953, 13.003], [8.563, 2.838, 6.012], [1.914, 8.677, 12.569], [8.208, 5.837, 5.982], [6.915, 1.859, 10.124], [2.876, 1.287, 7.559], [3.059, 2.329, 11.454], [8.455, 3.114, 7.625], [5.592, 3.574, 5.877], [9.91, 7.613, 12.011], [9.53, 8.482, 6.221], [0.432, 0.506, 7.55], [6.58, 5.996, 5.934], [1.726, 0.815, 5.272], [1.329, 7.693, 10.306], [4.114, 5.325, 6.868], [0.811, 6.047, 8.561], [7.326, 1.817, 5.596], [8.371, 7.78, 11.54], [3.621, 10.472, 12.312], [4.171, 1.216, 11.355], [3.48, 8.83, 12.118], [1.43, 6.865, 7.309], [6.887, 2.141, 11.741], [1.761, 5.754, 6.158], [8.012, 4.879, 11.518], [0.854, 4.156, 10.434], [8.563, 4.352, 5.326], [3.964, 10.431, 17.256], [5.712, 1.647, 7.71], [3.764, 8.39, 10.566], [5.797, 2.002, 6.139], [7.852, 9.114, 12.296], [2.737, 7.598, 7.939], [9.898, 2.016, 5.63], [7.92, 3.504, 21.489], [9.394, 10.503, 22.874], [4.094, 8.76, 19.232], [9.395, 3.504, 22.874], [1.556, 8.753, 21.771], [1.326, 8.755, 19.468], [0.189, 5.252, 23.242], [2.669, 7.003, 21.486], [6.765, 3.575, 17.511], [5.39, 7.005, 21.292], [8.248, 1.755, 23.302], [2.997, 5.254, 23.3], [7.918, 7.007, 21.49], [4.014, 3.716, 17.414], [5.411, 3.58, 19.119], [10.408, 10.643, 15.86], [0.189, 8.754, 23.244], [3.935, 1.822, 15.568], [5.389, 10.504, 21.293], [5.115, 10.476, 19.195], [1.23, 1.647, 15.275], [0.084, 7.168, 19.181], [0.143, 3.503, 21.286], [5.438, 1.753, 23.249], [2.672, 3.504, 21.486], [8.249, 8.756, 23.303], [4.143, 3.502, 22.876], [1.318, 10.77, 17.578], [6.807, 1.755, 21.778], [2.996, 1.754, 23.299], [3.844, 6.775, 17.636], [9.728, 5.49, 15.512], [6.808, 5.254, 21.776], [0.725, 8.836, 15.818], [5.215, 6.953, 19.117], [-0.012, 10.535, 19.172], [0.14, 10.502, 21.287], [6.562, 5.271, 19.616], [0.141, 7.004, 21.287], [8.25, 5.256, 23.302], [7.874, 8.688, 18.164], [6.805, 8.755, 21.779], [1.558, 5.252, 21.771], [1.283, 1.681, 19.706], [2.607, 5.237, 18.049], [2.842, 1.712, 17.42], [1.106, 5.252, 19.603], [4.14, 10.503, 22.877], [1.271, 6.801, 17.54], [6.682, 1.497, 15.753], [1.456, 3.322, 17.688], [4.157, 4.247, 15.44], [1.557, 1.754, 21.77], [9.394, 7.004, 22.874], [6.509, 10.434, 17.657], [5.438, 5.253, 23.246], [9.279, 1.708, 19.077], [4.141, 7.002, 22.876], [5.393, 3.503, 21.292], [7.761, 1.787, 17.538], [6.574, 8.771, 19.685], [4.0, 5.149, 19.517], [2.996, 8.754, 23.298], [4.043, 1.756, 19.032], [0.189, 1.754, 23.242], [6.558, 1.806, 19.558], [3.592, 3.686, 13.672], [9.306, 8.842, 19.598], [0.071, 3.289, 19.232], [2.668, 10.504, 21.487], [7.917, 10.505, 21.49], [5.437, 8.754, 23.251], [0.961, 3.105, 12.795], [2.605, 8.66, 17.513], [5.427, 1.694, 12.25], [4.724, 7.643, 14.808], [8.003, 5.453, 17.008], [9.441, 4.17, 17.878], [0.12, 3.597, 15.944], [9.224, 10.211, 14.324], [9.296, 2.003, 16.257], [0.978, 6.806, 15.277], [1.477, 6.189, 12.748], [7.888, 1.241, 12.614], [9.144, 10.175, 17.434], [2.636, 4.499, 11.965], [5.402, 10.844, 15.974], [2.589, 1.799, 13.691], [5.249, 5.845, 15.086], [2.33, 4.991, 15.8], [6.57, 7.192, 17.559], [9.07, 7.03, 17.916], [5.627, 9.212, 15.208]]}, "run_times": ["melt and quench of 2 cells with the learned potential PET-MAD, 64 runs (165 atoms): 2,186 to 5,502 s each on 4 vCPUs (AMD EPYC, Intel Xeon).", "r²SCAN relaxation, 128 runs (165 atoms): 105 to 862 s each on 16 vCPUs (AMD EPYC, Intel Xeon).", "HSE06 single point, 4 runs (165 atoms): 472 to 562 s each on 16 vCPUs (AMD EPYC)."]}